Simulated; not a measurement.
{"series": "Core levels of the products of the adsorption of Sn(NMe2)4 on hydroxylated HfO₂", "what_changes": "its form and face", "about": "These values are gathered from the members' own records, and the series may have further members that aren't given here. A pair of members is compared in the methods that have both. The methods disagree on it if two put it in opposite orders, each by more than any stated margin, and it's otherwise too close to tell if one is within that margin. Signs are counted likewise. A percentage is null where the mean size is within the margin. Agreement between methods doesn't show that they're right.", "quantities": [{"quantity": "Sn 3d5/2 binding energy from the clean face's vacuum level, in eV", "methods_and_checks": ["Plane-wave PAW DFT in VASP 6.6.1, as the difference of total energies with and without a core hole, corrected on a surface for the hole's periodic images. Each functional takes the same structure, which r²SCAN+rVV10 in our DFT code relaxed, mostly from a learned potential's proposal. Each element's binding energies are tied to one measured line, so the functionals' agreement on their size shows little, and it's their changes between members that test them. The runs have a frozen core, and on our test molecules r²SCAN's 2p shifts of Al, Si, P and S were on average 6 to 7% larger than all-electron PySCF's, by up to 0.6 eV, and some metals' were off by as large a share or more. A small shift whose initial- and final-state parts nearly cancel can be off by a larger one. A member with unlike atoms of an element gives the sort that its note names. Unless the quantity names an element, that atom can be of another element from one member to the next, as the one that binds comes first. Outside metals each face has its own zero, its vacuum level, so a change of binding energy between faces includes that of their potentials, and spectra wouldn't show it as it stands. Members can differ in their site and coverage, and their own records have the known errors."], "members": [{"member": "hydroxylated monoclinic HfO₂(-111), with 2.3 terminal OH and 2.3 bridging OH per nm²", "note": "3d5/2 of Sn in C8H25N4Sn, bonded to 4 N, and to 2 O of the surface; its sort is unchecked against measurements", "r²SCAN": 491.95, "HSE06": 492.14, "PBEsol": 491.65}, {"member": "hydroxylated monoclinic HfO₂(001), with 7.6 bridging OH per nm²", "note": "3d5/2 of Sn in C8H25N4Sn, bonded to 4 N, and to 2 O of the surface; its sort is unchecked against measurements", "r²SCAN": 491.63, "HSE06": 491.8, "PBEsol": 491.36}, {"member": "amorphous HfO₂ with 6.7 OH per nm²", "note": "3d5/2 of Sn in C8H25N4Sn, bonded to 4 N, and to 2 O of the surface; its sort is unchecked against measurements", "r²SCAN": 491.13, "HSE06": 491.31, "PBEsol": 490.86}], "agreement": {"margin": 0.1, "all methods": {"on_each_member's_sign": {"agree": 3, "disagree": 0}, "on_each_pair's_order": {"agree": 3, "disagree": 0}}, "HSE06 against r²SCAN": {"on_each_member's_sign": {"agree": 3, "disagree": 0}, "on_each_pair's_order": {"agree": 3, "disagree": 0}, "mean_difference": 0.18, "mean_absolute_difference_as_percent_of_the_mean_size": 0.0, "mean_absolute_difference_in_changes_between_members_as_percent_of_their_mean_size": 2.4}, "PBEsol against r²SCAN": {"on_each_member's_sign": {"agree": 3, "disagree": 0}, "on_each_pair's_order": {"agree": 3, "disagree": 0}, "mean_difference": -0.28, "mean_absolute_difference_as_percent_of_the_mean_size": 0.1, "mean_absolute_difference_in_changes_between_members_as_percent_of_their_mean_size": 3.7}}}, {"quantity": "shift from free Sn(NMe2)4's Sn bonded to 4 N, in eV", "methods_and_checks": ["Plane-wave PAW DFT in VASP 6.6.1, as the difference of total energies with and without a core hole, corrected on a surface for the hole's periodic images. Each functional takes the same structure, which r²SCAN+rVV10 in our DFT code relaxed, mostly from a learned potential's proposal. Each element's binding energies are tied to one measured line, so the functionals' agreement on their size shows little, and it's their changes between members that test them. The runs have a frozen core, and on our test molecules r²SCAN's 2p shifts of Al, Si, P and S were on average 6 to 7% larger than all-electron PySCF's, by up to 0.6 eV, and some metals' were off by as large a share or more. A small shift whose initial- and final-state parts nearly cancel can be off by a larger one. A member with unlike atoms of an element gives the sort that its note names. Unless the quantity names an element, that atom can be of another element from one member to the next, as the one that binds comes first. Outside metals each face has its own zero, its vacuum level, so a change of binding energy between faces includes that of their potentials, and spectra wouldn't show it as it stands. Members can differ in their site and coverage, and their own records have the known errors."], "members": [{"member": "hydroxylated monoclinic HfO₂(-111), with 2.3 terminal OH and 2.3 bridging OH per nm²", "note": "3d5/2 of Sn in C8H25N4Sn, bonded to 4 N, and to 2 O of the surface; counted from free Sn(NMe2)4's Sn bonded to 4 N; its sort is unchecked against measurements", "r²SCAN": 0.47, "HSE06": 0.55, "PBEsol": 0.32}, {"member": "hydroxylated monoclinic HfO₂(001), with 7.6 bridging OH per nm²", "note": "3d5/2 of Sn in C8H25N4Sn, bonded to 4 N, and to 2 O of the surface; counted from free Sn(NMe2)4's Sn bonded to 4 N; its sort is unchecked against measurements", "r²SCAN": 0.15, "HSE06": 0.22, "PBEsol": 0.03}, {"member": "amorphous HfO₂ with 6.7 OH per nm²", "note": "3d5/2 of Sn in C8H25N4Sn, bonded to 4 N, and to 2 O of the surface; counted from free Sn(NMe2)4's Sn bonded to 4 N; its sort is unchecked against measurements", "r²SCAN": -0.34, "HSE06": -0.28, "PBEsol": -0.47}], "agreement": {"margin": 0.1, "all methods": {"on_each_member's_sign": {"agree": 2, "disagree": 0, "too_close_to_tell": 1}, "on_each_pair's_order": {"agree": 3, "disagree": 0}}, "HSE06 against r²SCAN": {"on_each_member's_sign": {"agree": 3, "disagree": 0}, "on_each_pair's_order": {"agree": 3, "disagree": 0}, "mean_difference": 0.07, "mean_absolute_difference_as_percent_of_the_mean_size": 21.9, "mean_absolute_difference_in_changes_between_members_as_percent_of_their_mean_size": 2.5}, "PBEsol against r²SCAN": {"on_each_member's_sign": {"agree": 2, "disagree": 0, "too_close_to_tell": 1}, "on_each_pair's_order": {"agree": 3, "disagree": 0}, "mean_difference": -0.133, "mean_absolute_difference_as_percent_of_the_mean_size": 41.7, "mean_absolute_difference_in_changes_between_members_as_percent_of_their_mean_size": 3.7}}}, {"quantity": "N 1s binding energy from the clean face's vacuum level, in eV", "methods_and_checks": ["Plane-wave PAW DFT in VASP 6.6.1, as the difference of total energies with and without a core hole, corrected on a surface for the hole's periodic images. Each functional takes the same structure, which r²SCAN+rVV10 in our DFT code relaxed, mostly from a learned potential's proposal. Each element's binding energies are tied to one measured line, so the functionals' agreement on their size shows little, and it's their changes between members that test them. The runs have a frozen core, and on our test molecules r²SCAN's 2p shifts of Al, Si, P and S were on average 6 to 7% larger than all-electron PySCF's, by up to 0.6 eV, and some metals' were off by as large a share or more. A small shift whose initial- and final-state parts nearly cancel can be off by a larger one. A member with unlike atoms of an element gives the sort that its note names. Unless the quantity names an element, that atom can be of another element from one member to the next, as the one that binds comes first. Outside metals each face has its own zero, its vacuum level, so a change of binding energy between faces includes that of their potentials, and spectra wouldn't show it as it stands. Members can differ in their site and coverage, and their own records have the known errors."], "members": [{"member": "hydroxylated monoclinic HfO₂(-111), with 2.3 terminal OH and 2.3 bridging OH per nm²", "note": "1s of N in C8H25N4Sn, bonded to 2 C and Sn, and to Hf of the surface; its sort is unchecked against measurements", "r²SCAN": 403.36, "HSE06": 403.46, "PBEsol": 403.49}, {"member": "hydroxylated monoclinic HfO₂(001), with 7.6 bridging OH per nm²", "note": "1s of N in C8H25N4Sn, bonded to 2 C and Sn, and to Hf of the surface; its sort is unchecked against measurements", "r²SCAN": 403.28, "HSE06": 403.39, "PBEsol": 403.42}, {"member": "amorphous HfO₂ with 6.7 OH per nm²", "note": "1s of N in C8H25N4Sn, bonded to 2 C and Sn, and to Hf of the surface; its sort is unchecked against measurements", "r²SCAN": 402.69, "HSE06": 402.81, "PBEsol": 402.79}], "agreement": {"margin": 0.1, "all methods": {"on_each_member's_sign": {"agree": 3, "disagree": 0}, "on_each_pair's_order": {"agree": 2, "disagree": 0, "too_close_to_tell": 1}}, "HSE06 against r²SCAN": {"on_each_member's_sign": {"agree": 3, "disagree": 0}, "on_each_pair's_order": {"agree": 2, "disagree": 0, "too_close_to_tell": 1}, "mean_difference": 0.11, "mean_absolute_difference_as_percent_of_the_mean_size": 0.0, "mean_absolute_difference_in_changes_between_members_as_percent_of_their_mean_size": 3.0}, "PBEsol against r²SCAN": {"on_each_member's_sign": {"agree": 3, "disagree": 0}, "on_each_pair's_order": {"agree": 2, "disagree": 0, "too_close_to_tell": 1}, "mean_difference": 0.123, "mean_absolute_difference_as_percent_of_the_mean_size": 0.0, "mean_absolute_difference_in_changes_between_members_as_percent_of_their_mean_size": 6.0}}}, {"quantity": "shift from free Sn(NMe2)4's N bonded to 2 C and Sn, in eV", "methods_and_checks": ["Plane-wave PAW DFT in VASP 6.6.1, as the difference of total energies with and without a core hole, corrected on a surface for the hole's periodic images. Each functional takes the same structure, which r²SCAN+rVV10 in our DFT code relaxed, mostly from a learned potential's proposal. Each element's binding energies are tied to one measured line, so the functionals' agreement on their size shows little, and it's their changes between members that test them. The runs have a frozen core, and on our test molecules r²SCAN's 2p shifts of Al, Si, P and S were on average 6 to 7% larger than all-electron PySCF's, by up to 0.6 eV, and some metals' were off by as large a share or more. A small shift whose initial- and final-state parts nearly cancel can be off by a larger one. A member with unlike atoms of an element gives the sort that its note names. Unless the quantity names an element, that atom can be of another element from one member to the next, as the one that binds comes first. Outside metals each face has its own zero, its vacuum level, so a change of binding energy between faces includes that of their potentials, and spectra wouldn't show it as it stands. Members can differ in their site and coverage, and their own records have the known errors."], "members": [{"member": "hydroxylated monoclinic HfO₂(-111), with 2.3 terminal OH and 2.3 bridging OH per nm²", "note": "1s of N in C8H25N4Sn, bonded to 2 C and Sn, and to Hf of the surface; counted from free Sn(NMe2)4's N bonded to 2 C and Sn; its sort is unchecked against measurements", "r²SCAN": -0.02, "HSE06": 0.02, "PBEsol": -0.06}, {"member": "hydroxylated monoclinic HfO₂(001), with 7.6 bridging OH per nm²", "note": "1s of N in C8H25N4Sn, bonded to 2 C and Sn, and to Hf of the surface; counted from free Sn(NMe2)4's N bonded to 2 C and Sn; its sort is unchecked against measurements", "r²SCAN": -0.1, "HSE06": -0.05, "PBEsol": -0.13}, {"member": "amorphous HfO₂ with 6.7 OH per nm²", "note": "1s of N in C8H25N4Sn, bonded to 2 C and Sn, and to Hf of the surface; counted from free Sn(NMe2)4's N bonded to 2 C and Sn; its sort is unchecked against measurements", "r²SCAN": -0.69, "HSE06": -0.63, "PBEsol": -0.75}], "agreement": {"margin": 0.1, "all methods": {"on_each_member's_sign": {"agree": 1, "disagree": 0, "too_close_to_tell": 2}, "on_each_pair's_order": {"agree": 2, "disagree": 0, "too_close_to_tell": 1}}, "HSE06 against r²SCAN": {"on_each_member's_sign": {"agree": 1, "disagree": 0, "too_close_to_tell": 2}, "on_each_pair's_order": {"agree": 2, "disagree": 0, "too_close_to_tell": 1}, "mean_difference": 0.05, "mean_absolute_difference_as_percent_of_the_mean_size": 18.5, "mean_absolute_difference_in_changes_between_members_as_percent_of_their_mean_size": 3.0}, "PBEsol against r²SCAN": {"on_each_member's_sign": {"agree": 1, "disagree": 0, "too_close_to_tell": 2}, "on_each_pair's_order": {"agree": 2, "disagree": 0, "too_close_to_tell": 1}, "mean_difference": -0.0433, "mean_absolute_difference_as_percent_of_the_mean_size": 16.0, "mean_absolute_difference_in_changes_between_members_as_percent_of_their_mean_size": 4.5}}}, {"quantity": "C 1s binding energy from the clean face's vacuum level, in eV", "methods_and_checks": ["Plane-wave PAW DFT in VASP 6.6.1, as the difference of total energies with and without a core hole, corrected on a surface for the hole's periodic images. Each functional takes the same structure, which r²SCAN+rVV10 in our DFT code relaxed, mostly from a learned potential's proposal. Each element's binding energies are tied to one measured line, so the functionals' agreement on their size shows little, and it's their changes between members that test them. The runs have a frozen core, and on our test molecules r²SCAN's 2p shifts of Al, Si, P and S were on average 6 to 7% larger than all-electron PySCF's, by up to 0.6 eV, and some metals' were off by as large a share or more. A small shift whose initial- and final-state parts nearly cancel can be off by a larger one. A member with unlike atoms of an element gives the sort that its note names. Unless the quantity names an element, that atom can be of another element from one member to the next, as the one that binds comes first. Outside metals each face has its own zero, its vacuum level, so a change of binding energy between faces includes that of their potentials, and spectra wouldn't show it as it stands. Members can differ in their site and coverage, and their own records have the known errors."], "members": [{"member": "hydroxylated monoclinic HfO₂(-111), with 2.3 terminal OH and 2.3 bridging OH per nm²", "note": "1s of C in C8H25N4Sn, bonded to 3 H and N; its sort is unchecked against measurements", "r²SCAN": 290.56, "HSE06": 290.62, "PBEsol": 290.49}, {"member": "hydroxylated monoclinic HfO₂(001), with 7.6 bridging OH per nm²", "note": "1s of C in C8H25N4Sn, bonded to 3 H and N; its sort is unchecked against measurements", "r²SCAN": 290.92, "HSE06": 290.99, "PBEsol": 290.86}, {"member": "amorphous HfO₂ with 6.7 OH per nm²", "note": "1s of C in C8H25N4Sn, bonded to 3 H and N; its sort is unchecked against measurements", "r²SCAN": 290.39, "HSE06": 290.47, "PBEsol": 290.32}], "agreement": {"margin": 0.1, "all methods": {"on_each_member's_sign": {"agree": 3, "disagree": 0}, "on_each_pair's_order": {"agree": 3, "disagree": 0}}, "HSE06 against r²SCAN": {"on_each_member's_sign": {"agree": 3, "disagree": 0}, "on_each_pair's_order": {"agree": 3, "disagree": 0}, "mean_difference": 0.07, "mean_absolute_difference_as_percent_of_the_mean_size": 0.0, "mean_absolute_difference_in_changes_between_members_as_percent_of_their_mean_size": 3.8}, "PBEsol against r²SCAN": {"on_each_member's_sign": {"agree": 3, "disagree": 0}, "on_each_pair's_order": {"agree": 3, "disagree": 0}, "mean_difference": -0.0667, "mean_absolute_difference_as_percent_of_the_mean_size": 0.0, "mean_absolute_difference_in_changes_between_members_as_percent_of_their_mean_size": 1.9}}}, {"quantity": "shift from free Sn(NMe2)4's C bonded to 3 H and N, in eV", "methods_and_checks": ["Plane-wave PAW DFT in VASP 6.6.1, as the difference of total energies with and without a core hole, corrected on a surface for the hole's periodic images. Each functional takes the same structure, which r²SCAN+rVV10 in our DFT code relaxed, mostly from a learned potential's proposal. Each element's binding energies are tied to one measured line, so the functionals' agreement on their size shows little, and it's their changes between members that test them. The runs have a frozen core, and on our test molecules r²SCAN's 2p shifts of Al, Si, P and S were on average 6 to 7% larger than all-electron PySCF's, by up to 0.6 eV, and some metals' were off by as large a share or more. A small shift whose initial- and final-state parts nearly cancel can be off by a larger one. A member with unlike atoms of an element gives the sort that its note names. Unless the quantity names an element, that atom can be of another element from one member to the next, as the one that binds comes first. Outside metals each face has its own zero, its vacuum level, so a change of binding energy between faces includes that of their potentials, and spectra wouldn't show it as it stands. Members can differ in their site and coverage, and their own records have the known errors."], "members": [{"member": "hydroxylated monoclinic HfO₂(-111), with 2.3 terminal OH and 2.3 bridging OH per nm²", "note": "1s of C in C8H25N4Sn, bonded to 3 H and N; counted from free Sn(NMe2)4's C bonded to 3 H and N; its sort is unchecked against measurements", "r²SCAN": -0.41, "HSE06": -0.36, "PBEsol": -0.45}, {"member": "hydroxylated monoclinic HfO₂(001), with 7.6 bridging OH per nm²", "note": "1s of C in C8H25N4Sn, bonded to 3 H and N; counted from free Sn(NMe2)4's C bonded to 3 H and N; its sort is unchecked against measurements", "r²SCAN": -0.04, "HSE06": 0.01, "PBEsol": -0.09}, {"member": "amorphous HfO₂ with 6.7 OH per nm²", "note": "1s of C in C8H25N4Sn, bonded to 3 H and N; counted from free Sn(NMe2)4's C bonded to 3 H and N; its sort is unchecked against measurements", "r²SCAN": -0.58, "HSE06": -0.51, "PBEsol": -0.63}], "agreement": {"margin": 0.1, "all methods": {"on_each_member's_sign": {"agree": 2, "disagree": 0, "too_close_to_tell": 1}, "on_each_pair's_order": {"agree": 3, "disagree": 0}}, "HSE06 against r²SCAN": {"on_each_member's_sign": {"agree": 2, "disagree": 0, "too_close_to_tell": 1}, "on_each_pair's_order": {"agree": 3, "disagree": 0}, "mean_difference": 0.0567, "mean_absolute_difference_as_percent_of_the_mean_size": 16.5, "mean_absolute_difference_in_changes_between_members_as_percent_of_their_mean_size": 3.7}, "PBEsol against r²SCAN": {"on_each_member's_sign": {"agree": 2, "disagree": 0, "too_close_to_tell": 1}, "on_each_pair's_order": {"agree": 3, "disagree": 0}, "mean_difference": -0.0467, "mean_absolute_difference_as_percent_of_the_mean_size": 13.6, "mean_absolute_difference_in_changes_between_members_as_percent_of_their_mean_size": 1.9}}}, {"quantity": "shift from the substrate's own line, of a surface atom that the species has changed, in eV", "methods_and_checks": ["Plane-wave PAW DFT in VASP 6.6.1, as the difference of total energies with and without a core hole, corrected on a surface for the hole's periodic images. Each functional takes the same structure, which r²SCAN+rVV10 in our DFT code relaxed, mostly from a learned potential's proposal. Each element's binding energies are tied to one measured line, so the functionals' agreement on their size shows little, and it's their changes between members that test them. The runs have a frozen core, and on our test molecules r²SCAN's 2p shifts of Al, Si, P and S were on average 6 to 7% larger than all-electron PySCF's, by up to 0.6 eV, and some metals' were off by as large a share or more. A small shift whose initial- and final-state parts nearly cancel can be off by a larger one. A member with unlike atoms of an element gives the sort that its note names. Unless the quantity names an element, that atom can be of another element from one member to the next, as the one that binds comes first. Outside metals each face has its own zero, its vacuum level, so a change of binding energy between faces includes that of their potentials, and spectra wouldn't show it as it stands. Members can differ in their site and coverage, and their own records have the known errors."], "members": [{"member": "hydroxylated monoclinic HfO₂(-111), with 2.3 terminal OH and 2.3 bridging OH per nm²", "note": "4f7/2 of surface Hf bonded to 6 O, and to N of the species; its sort is unchecked against measurements", "r²SCAN": 0.15, "HSE06": 0.18, "PBEsol": 0.12}, {"member": "hydroxylated monoclinic HfO₂(001), with 7.6 bridging OH per nm²", "note": "4f7/2 of surface Hf bonded to 6 O, and to N of the species; its sort is unchecked against measurements", "r²SCAN": 0.06, "HSE06": 0.09, "PBEsol": 0.03}, {"member": "amorphous HfO₂ with 6.7 OH per nm²", "note": "4f7/2 of surface Hf bonded to 6 O, and to N of the species; its sort is unchecked against measurements", "r²SCAN": 0.4, "HSE06": 0.45, "PBEsol": 0.34}], "agreement": {"margin": 0.1, "all methods": {"on_each_member's_sign": {"agree": 2, "disagree": 0, "too_close_to_tell": 1}, "on_each_pair's_order": {"agree": 2, "disagree": 0, "too_close_to_tell": 1}}, "HSE06 against r²SCAN": {"on_each_member's_sign": {"agree": 2, "disagree": 0, "too_close_to_tell": 1}, "on_each_pair's_order": {"agree": 2, "disagree": 0, "too_close_to_tell": 1}, "mean_difference": 0.0367, "mean_absolute_difference_as_percent_of_the_mean_size": 18.0, "mean_absolute_difference_in_changes_between_members_as_percent_of_their_mean_size": 5.9}, "PBEsol against r²SCAN": {"on_each_member's_sign": {"agree": 2, "disagree": 0, "too_close_to_tell": 1}, "on_each_pair's_order": {"agree": 2, "disagree": 0, "too_close_to_tell": 1}, "mean_difference": -0.04, "mean_absolute_difference_as_percent_of_the_mean_size": 19.7, "mean_absolute_difference_in_changes_between_members_as_percent_of_their_mean_size": 8.8}}}]}